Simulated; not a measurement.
{"series": "addition to dangling bonds, as the face changes (reaction: C₂H₄(g) → C₂H₄*; crystal: diamond; cover of the other sites: H)", "what_changes": "the face", "about": "These values are gathered from the members' own records, and the series may have further members that aren't given here. A pair of members is compared in the methods that have both. The methods disagree on it if two put it in opposite orders, each by more than any stated margin, and it's otherwise too close to tell if one is within that margin. Signs are counted likewise. A percentage is null where the mean size is within the margin. Agreement between methods doesn't show that they're right.", "quantities": [{"quantity": "the largest rise on the whole way from the reactants to the products, any desorption included, in eV", "methods_and_checks": [{"for": ["(001)-2×1, at the two atoms of one dimer (bare C and bare C)"], "about": "Plane-wave PAW DFT on slabs in the DFT code, with no zero-point terms. A learned potential proposed the structures, r²SCAN+rVV10 converged them, and any other method is a single point on those. This sort of step missed our check against measurements. Against the measured activation energy of acetylene's sticking on Si(001), with zero-point terms added and the lowest of our mechanisms, r²SCAN+rVV10 was 0.50 eV too low (311% of its size). On the same structures the error was 0.48 eV (302%) in HSE06-D3(BJ), 0.41 eV (255%) in rev-vdW-DF2, 0.01 eV (6%) in RPBE. An apparent activation energy of sticking is only a rough measure of the saddle's energy from the gas. RPBE has no dispersion term, so can put a state that dispersion binds, as it does a large adsorbed molecule, far too high. The methods' agreement is therefore also counted without it. A value “on a cluster” is a hybrid's on the slab, corrected to the named method on a cluster that is cut from it, and so isn't independent of that hybrid's."}, {"for": ["(111), at two neighbouring top atoms (bare C and bare C)"], "about": "Plane-wave PAW DFT on slabs in the DFT code, with no zero-point terms. A learned potential proposed the structures, r²SCAN+rVV10 converged them, and any other method is a single point on those. This sort of step missed our check against measurements. Against the measured activation energy of acetylene's sticking on Si(001), with zero-point terms added and the lowest of our mechanisms, r²SCAN+rVV10 was 0.50 eV too low (311% of its size). On the same structures the error was 0.48 eV (302%) in HSE06-D3(BJ), 0.41 eV (255%) in rev-vdW-DF2, 0.01 eV (6%) in RPBE. An apparent activation energy of sticking is only a rough measure of the saddle's energy from the gas. RPBE has no dispersion term, so can put a state that dispersion binds, as it does a large adsorbed molecule, far too high. The methods' agreement is therefore also counted without it."}], "members": [{"member": "(001)-2×1, at the two atoms of one dimer (bare C and bare C)", "r²SCAN+rVV10": 1.56, "CCSD(T) on a cluster": 1.89, "HSE06-D3(BJ)": 1.65, "rev-vdW-DF2": 1.57, "RPBE": 2.21, "ωB97M-V": 1.82}, {"member": "(111), at two neighbouring top atoms (bare C and bare C)", "note": "No saddle was found. Its own record lists a doubt.", "r²SCAN+rVV10": 0.0}]}, {"quantity": "the reaction energy, in eV", "methods_and_checks": [{"for": ["(001)-2×1, at the two atoms of one dimer (bare C and bare C)"], "about": "Plane-wave PAW DFT on slabs in the DFT code, with no zero-point terms. A learned potential proposed the structures, r²SCAN+rVV10 converged them, and any other method is a single point on those. This sort of step missed our check against measurements. Against the measured activation energy of acetylene's sticking on Si(001), with zero-point terms added and the lowest of our mechanisms, r²SCAN+rVV10 was 0.50 eV too low (311% of its size). On the same structures the error was 0.48 eV (302%) in HSE06-D3(BJ), 0.41 eV (255%) in rev-vdW-DF2, 0.01 eV (6%) in RPBE. An apparent activation energy of sticking is only a rough measure of the saddle's energy from the gas. RPBE has no dispersion term, so can put a state that dispersion binds, as it does a large adsorbed molecule, far too high. The methods' agreement is therefore also counted without it. A value “on a cluster” is a hybrid's on the slab, corrected to the named method on a cluster that is cut from it, and so isn't independent of that hybrid's."}, {"for": ["(111), at two neighbouring top atoms (bare C and bare C)"], "about": "Plane-wave PAW DFT on slabs in the DFT code, with no zero-point terms. A learned potential proposed the structures, r²SCAN+rVV10 converged them, and any other method is a single point on those. This sort of step missed our check against measurements. Against the measured activation energy of acetylene's sticking on Si(001), with zero-point terms added and the lowest of our mechanisms, r²SCAN+rVV10 was 0.50 eV too low (311% of its size). On the same structures the error was 0.48 eV (302%) in HSE06-D3(BJ), 0.41 eV (255%) in rev-vdW-DF2, 0.01 eV (6%) in RPBE. An apparent activation energy of sticking is only a rough measure of the saddle's energy from the gas. RPBE has no dispersion term, so can put a state that dispersion binds, as it does a large adsorbed molecule, far too high. The methods' agreement is therefore also counted without it."}], "members": [{"member": "(001)-2×1, at the two atoms of one dimer (bare C and bare C)", "r²SCAN+rVV10": -3.18, "CCSD(T) on a cluster": -3.11, "HSE06-D3(BJ)": -3.39, "rev-vdW-DF2": -3.0, "RPBE": -2.15, "ωB97M-V": -3.33}, {"member": "(111), at two neighbouring top atoms (bare C and bare C)", "note": "Its own record lists a doubt.", "r²SCAN+rVV10": -3.96, "HSE06-D3(BJ)": -4.27, "rev-vdW-DF2": -4.13, "RPBE": -2.98, "ωB97M-V": -4.55}], "agreement": {"margin": 0.03, "all methods but CCSD(T) on a cluster and RPBE": {"on_each_member's_sign": {"agree": 2, "disagree": 0}, "on_each_pair's_order": {"agree": 1, "disagree": 0}}, "all methods": {"on_each_member's_sign": {"agree": 2, "disagree": 0}, "on_each_pair's_order": {"agree": 1, "disagree": 0}}, "HSE06-D3(BJ) against r²SCAN+rVV10": {"on_each_member's_sign": {"agree": 2, "disagree": 0}, "on_each_pair's_order": {"agree": 1, "disagree": 0}, "mean_difference": -0.26, "mean_absolute_difference_as_percent_of_the_mean_size": 7.3, "mean_absolute_difference_in_changes_between_members_as_percent_of_their_mean_size": 12.8}, "rev-vdW-DF2 against r²SCAN+rVV10": {"on_each_member's_sign": {"agree": 2, "disagree": 0}, "on_each_pair's_order": {"agree": 1, "disagree": 0}, "mean_difference": 0.005, "mean_absolute_difference_as_percent_of_the_mean_size": 4.9, "mean_absolute_difference_in_changes_between_members_as_percent_of_their_mean_size": 44.9}, "ωB97M-V against r²SCAN+rVV10": {"on_each_member's_sign": {"agree": 2, "disagree": 0}, "on_each_pair's_order": {"agree": 1, "disagree": 0}, "mean_difference": -0.37, "mean_absolute_difference_as_percent_of_the_mean_size": 10.4, "mean_absolute_difference_in_changes_between_members_as_percent_of_their_mean_size": 56.4}, "RPBE against r²SCAN+rVV10": {"on_each_member's_sign": {"agree": 2, "disagree": 0}, "on_each_pair's_order": {"agree": 1, "disagree": 0}, "mean_difference": 1.01, "mean_absolute_difference_as_percent_of_the_mean_size": 28.2, "mean_absolute_difference_in_changes_between_members_as_percent_of_their_mean_size": 6.4}}}]}